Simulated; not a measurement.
{"formula": "CsNdTa2O7", "space_group": "P4/mmm", "property": "phonon spectrum", "method": {"name": "harmonic phonons by finite displacements in r²SCAN", "program": "Our DFT code for the forces and phonopy 4.13 for the interpolation, with our own scripts for the force constants and sums", "known_error": "In our tests of r²SCAN, 11 of 136 crystals with a measured structure had an imaginary mode, and in 7 crystals whose lowest mode was at 20i to 73i cm⁻¹, VASP's lay within 9 cm⁻¹ of it."}, "notes": ["The force constants are from frozen waves at 8 distinct wavevectors, on a superlattice that is at least 10 Å across.", "The LO–TO splitting is from Born charges and ε∞ found by perturbation theory in our DFT code with r²SCAN.", "The zone's boundary is listed only where a wave doubles the cell.", "The dispersion's lines are in the reciprocal axes of the conventional cell, and run from Γ up to the wave that doubles the primitive cell. A point with * is interpolated, which is least sure for the lowest branches, and can make a real mode imaginary. At ζ = 0 the longitudinal modes have their shift for that direction.", "A negative frequency is an imaginary one.", "Our tests of these vibrations against measurement had no crystal with a partly filled 4f shell in the core.", "The values leave out spin–orbit coupling.", "The remaining notes are on the crystal's structure and ground state.", "Nd is calculated as trivalent, with its 4f electrons held in the core, so their moment and levels are left out. Its PAW file is pslibrary's, regenerated with an added f projector that was set by agreement with VASP.", "The gap in r²SCAN is usually too narrow, but the 4f levels that are left out, above all Pr's and Tb's, can really lie inside a wide gap, and make the real one narrower still.", "The ground state's values with spin–orbit coupling are our DFT code's without it, plus the changes that VASP finds in r²SCAN, since our DFT code can't add it with our PAW files that hold 4f electrons in the core."], "caution": "Some of these results are doubtful; see the notes after them.", "values": {"has_imaginary_modes": true, "most_imaginary_frequency_cm-1": -154, "most_imaginary_at": "M", "highest_frequency_cm-1": 934, "optical_frequencies_at_gamma_cm-1": [-39, -39, 46, 46, 64, 83, 83, 118, 164, 178, 178, 197, 197, 199, 199, 221, 221, 249, 249, 292, 325, 421, 467, 556, 649, 649, 661, 661, 860, 925], "frequencies_at_zone_boundary_cm-1": {"M": [-154, -154, -131, -70, 42, 79, 79, 97, 97, 99, 128, 144, 144, 166, 185, 185, 274, 274, 294, 294, 362, 362, 436, 442, 442, 464, 466, 650, 656, 803, 825, 932, 934], "A": [-154, -154, -131, -70, 42, 79, 79, 97, 97, 99, 129, 140, 140, 164, 187, 187, 274, 274, 295, 295, 362, 362, 436, 442, 442, 464, 468, 650, 656, 806, 823, 933, 933], "R": [-88, 37, 51, 56, 71, 85, 87, 93, 96, 114, 164, 168, 196, 196, 209, 228, 236, 271, 307, 320, 324, 336, 366, 370, 374, 498, 507, 634, 647, 795, 803, 896, 899], "X": [-70, 37, 47, 56, 73, 80, 87, 92, 104, 110, 134, 169, 202, 202, 207, 220, 250, 271, 307, 319, 324, 336, 361, 373, 374, 498, 506, 634, 647, 792, 805, 894, 902], "Z": [-38, -38, 21, 21, 40, 40, 40, 70, 83, 83, 121, 166, 178, 178, 197, 197, 198, 198, 221, 221, 250, 250, 292, 325, 466, 467, 612, 649, 649, 661, 661, 923, 924]}, "dispersion_cm-1": {"(ζ, 0, 0)": {"ζ = 0": [-39, 0, 0, 0, 40, 46, 64, 80, 83, 83, 118, 164, 178, 183, 197, 199, 199, 221, 221, 248, 249, 292, 325, 409, 421, 467, 556, 649, 649, 661, 800, 860, 925], "ζ = 1/4*": [-17, 36, 49, 58, 63, 66, 83, 95, 111, 121, 146, 149, 188, 198, 200, 204, 219, 238, 270, 272, 273, 316, 355, 372, 385, 486, 523, 645, 658, 753, 808, 876, 911], "ζ = 1/2": [-70, 37, 47, 56, 73, 80, 87, 92, 104, 110, 134, 169, 202, 202, 207, 220, 250, 271, 307, 319, 324, 336, 361, 373, 374, 498, 506, 634, 647, 792, 805, 894, 902]}, "(ζ, ζ, 0)": {"ζ = 0": [-39, 0, 0, 0, 40, 46, 64, 80, 83, 83, 118, 164, 178, 183, 197, 199, 199, 221, 221, 248, 249, 292, 325, 409, 421, 467, 556, 649, 649, 661, 800, 860, 925], "ζ = 1/4": [-65, 45, 47, 63, 71, 76, 106, 113, 113, 122, 146, 149, 158, 159, 168, 231, 233, 234, 258, 277, 304, 327, 391, 392, 397, 479, 510, 652, 662, 787, 817, 895, 912], "ζ = 1/2": [-154, -154, -131, -70, 42, 79, 79, 97, 97, 99, 128, 144, 144, 166, 185, 185, 274, 274, 294, 294, 362, 362, 436, 442, 442, 464, 466, 650, 656, 803, 825, 932, 934]}, "(0, 0, ζ)": {"ζ = 0": [-39, -39, 0, 0, 0, 46, 46, 83, 83, 84, 118, 166, 178, 178, 197, 197, 199, 199, 221, 221, 249, 249, 292, 325, 466, 467, 612, 649, 649, 661, 661, 922, 925], "ζ = 1/4*": [-39, -39, 14, 14, 25, 43, 43, 78, 83, 83, 120, 166, 178, 178, 197, 197, 198, 198, 221, 221, 250, 250, 292, 325, 466, 467, 612, 649, 649, 661, 661, 922, 925], "ζ = 1/2": [-38, -38, 21, 21, 40, 40, 40, 70, 83, 83, 121, 166, 178, 178, 197, 197, 198, 198, 221, 221, 250, 250, 292, 325, 466, 467, 612, 649, 649, 661, 661, 923, 924]}}, "density_of_states": {"bin_width_cm-1": 50, "percent_of_modes": [6, 13, 12, 9, 9, 8, 5, 6, 3, 4, 2, 0, 2, 4, 0, 2, 3, 2, 4], "percent_imaginary": 4.1}, "mean_frequency_cm-1": null, "zero_point_energy_meV_per_atom": null, "vibrational_entropy_J_per_K_mol_atoms": null, "isochoric_heat_capacity_J_per_K_mol_atoms": null}, "structure": {"cell": {"a": 3.882, "c": 11.376}, "sites": [["Cs", "1a", 0, 0, 0], ["Nd", "1b", 0, 0, 0.5], ["Ta", "2h", 0.5, 0.5, 0.3036], ["O", "1d", 0.5, 0.5, 0.5], ["O", "2h", 0.5, 0.5, 0.1467], ["O", "4i", 0, 0.5, 0.3417]], "relaxed_in": "r²SCAN", "starting_structure": "a calculated one from the Open Quantum Materials Database"}, "ground_state": {"method": "r²SCAN", "program": "our DFT code", "energy_above_hull_meV_per_atom": 32, "magnetic_order_without_4f_moments": "none"}, "notes_on_the_results": {"notes": ["There are imaginary modes at 8 of the 8 wavevectors that were calculated. The lowest calculated mode is 154i cm⁻¹ at M. It has 84% of its kinetic energy on O and 16% on Nd. O moves furthest. So the crystal would distort at 0 K, unless zero-point motion prevents it. Heat can make such a structure stable, which harmonic phonons can't show.", "The optical frequencies at Γ are without the shift of the longitudinal modes, which takes none above the highest.", "The sums over the modes don't count as values, since they need every mode to be real. With every imaginary mode, which is 4.1% of all, taken as a real one of the same size, the sums over the zone give a mean frequency of 314 cm⁻¹, a zero-point energy of 58.4 meV per atom, and at 298 K an entropy of 26.9 and a heat capacity of 19.9 J/(K·mol of atoms). The lowest gap in the spectrum runs from 612 to 634 cm⁻¹."]}, "run_times": {"this_property": ["Our DFT code, r²SCAN single point, 13 runs (11 atoms, 128 k-points): 12 to 29 s each on 4 vCPUs (AMD EPYC), summing to 5.4 min.", "Our DFT code, r²SCAN single point, 35 runs: from 10 s (22 atoms, 64 k-points) to 44 s (44 atoms, 32 k-points) on 16 vCPUs (AMD EPYC), summing to 13 min.", "Our DFT code, r²SCAN DFPT permittivity and Born charges with their ground state (11 atoms, 100 k-points, 400-point k-mesh for the field's response in a reduced basis, 1,536-point k-mesh for the sum of the electric susceptibility): 62 s on 16 vCPUs (AMD EPYC).", "phonopy, phonon spectrum and thermal properties from given force constants (11 atoms): 2 s on 4 vCPUs (AMD EPYC).", "phonopy, phonon density of states from given force constants (11 atoms): 1 s on 4 vCPUs (AMD EPYC).", "phonopy, phonon dispersion from given force constants (11 atoms): 1 s on 4 vCPUs (AMD EPYC).", "Together these used 4.0 vCPU-hours."]}}